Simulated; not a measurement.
{"formula": "CdHf(BO3)2", "space_group": "R-3", "property": "spin–orbit splittings at the band edges", "method": {"name": "r²SCAN with spin–orbit coupling", "program": "dft", "known_error": "In our tests on 11 semiconductors with no atom heavier than tellurium, r²SCAN's split-off energies were typically 5% under the measured ones (in Carrier and Wei, arXiv:cond-mat/0403409), while its gaps are usually too narrow, and its spin splittings have had only one test against measurement (Sakano et al., arXiv:1205.3005)."}, "notes": ["The bands, and so the gap, were made self-consistent with spin–orbit coupling, with no atom moved.", "The crystal has an inversion, which with time reversal keeps every level twofold, so no band's spins are split.", "Coordinates of k are in the reciprocal axes of the conventional cell.", "The remaining notes are on the crystal's structure and ground state.", "The gap in r²SCAN is typically 20 to 30% too narrow, by our tests."], "structure": {"cell": {"a": 4.899, "c": 15.693}, "sites": [["Cd", "3a", 0, 0, 0], ["Hf", "3b", 0, 0, 0.5], ["B", "6c", 0, 0, 0.2455], ["O", "18f", 0.0291, 0.2942, 0.2451]], "relaxed_in": "r²SCAN", "starting_structure": "a guess, made by putting other elements into another crystal's structure, and relaxing or resizing it with learned potentials"}, "values": {"r²SCAN_gap_without_the_coupling_eV": 4.57, "r²SCAN_gap_with_the_coupling_eV": 4.56, "valence_top_at": "zone-boundary point k = (0.5, 0, 0.5)", "conduction_bottom_at": "Γ", "valence_spin_splitting_meV": 0, "valence_spin_splitting_coefficient_α_eV_Å": 0, "conduction_spin_splitting_meV": 0, "conduction_spin_splitting_coefficient_α_eV_Å": 0}, "ground_state": {"method": "r²SCAN", "program": "dft", "energy_above_hull_meV_per_atom": 0, "magnetic_order": "none"}, "notes_on_the_results": {"notes": ["Without the coupling, neither edge is a threefold level that lies clear of the other bands, so no split-off energy is given."]}, "run_times": {"this_property": ["r²SCAN+SOC single point with band energies (10 atoms, 98 k-points, with a search for the band edges over many further k-points): 8 s on 16 vCPUs (AMD EPYC)."]}}